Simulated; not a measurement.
{"formula": "K3Ca2VF9", "space_group": "P-3m1", "property": "relaxed structure and formation energy", "method": {"name": "r²SCAN+U (U = 1 eV on V)", "program": "dft", "known_error": "On oxides and halides with a U in our tests, it missed measured formation enthalpies by 0.03 eV per atom and volumes by 1% on average. Its competing phases and elements may have used any of our builds. Put on one zero, their energies agreed within 0.13 meV per atom in nine of ten, but about one magnetic run in fifty ended in another state."}, "notes": ["A learned potential took the relaxation's first steps, and DFT finished it. No distortion of lower symmetry was looked for, except any that an order of spins or orbitals brings, so the crystal may be unstable against one.", "The hull is built from a list of measured and predicted phases of these elements, in the same method. Most of those were relaxed by a learned potential and then loosely by DFT, which in a few left the potential's cell as it was.", "The energies of the metals with a U, and of O₂, F₂ and Cl₂, each have a shift that is fitted to measured formation enthalpies.", "In our tests on fluorides of Cr and Co, the method favoured the metal's higher valence by about 0.2 eV per metal atom, which bears on the energy above the hull.", "A label such as K1 counts that element's sites, in the structure's order.", "The formation energy is relative to bcc K, fcc Ca, V's fitted energy and F₂'s fitted energy.", "Our list of phases has no other structure of this formula, so none was compared.", "In our tests on five chlorides and bromides, the gap in r²SCAN with a U was up to 1.5 eV too narrow. We have tested no fluoride, whose gap may be several eV too narrow.", "r²SCAN+U can choose the wrong magnetic order, or give one to a crystal that really has none."], "caution": "Some of these results are doubtful; see the notes after them.", "values": {"formation_energy_eV_per_atom": -3.492, "energy_above_hull_meV_per_atom": 23, "band_gap_eV": 2.05, "gap_is_direct": false, "least_direct_gap_eV": 2.13, "density_g_per_cm3": 2.89, "volume_Å3_per_atom": 16.09, "magnetic_order": "ferromagnetic", "kind_of_order_is_decided_in_this_method": false, "net_moment_μB_per_formula_unit": 3.0, "dimensions_of_bonding": 3, "is_polar": false, "nearest_neighbours_Å": {"V–F": 2.07, "Ca–F": 2.19, "K–F": 3.0}, "neighbours": {"K1": "12 F (6 at 3.05 and 6 at 3.08 Å) [KF₁₂ cuboctahedron]", "K2": "12 F (3 at 3.00, 6 at 3.05 and 3 at 3.09 Å) [KF₁₂ cuboctahedron]", "Ca": "6 F (3 at 2.19 and 3 at 2.21 Å) [CaF₆ octahedron]", "V": "6 F at 2.07 Å [VF₆ octahedron]", "F1": "2 Ca at 2.19 Å (180° apart) and 4 K (2 at 3.05 and 2 at 3.09 Å)", "F2": "1 V at 2.07 Å, 1 Ca at 2.21 Å and 4 K (1 at 3.00, 2 at 3.05 and 1 at 3.08 Å)"}, "shortest_distances_of_other_pairs_Å": {"K–Ca": 3.64, "K–V": 3.72}, "lowest_mixture_of_other_formulas": [{"formula": "K2VF4", "space_group": "I4/mmm", "share_of_atoms": 0.467, "formation_energy_eV_per_atom": -3.042, "structure_is_by_analogy": true}, {"formula": "CaF2", "space_group": "Fm-3m", "share_of_atoms": 0.4, "formation_energy_eV_per_atom": -4.259, "structure_is_from": "the Materials Project"}, {"formula": "KF", "space_group": "Fm-3m", "share_of_atoms": 0.133, "formation_energy_eV_per_atom": -2.939, "structure_is_from": "the Materials Project"}], "energy_above_that_mixture_meV_per_atom": 23}, "structure": {"cell": {"a": 6.101, "c": 7.487}, "sites": [["K", "1a", 0, 0, 0], ["K", "2d", "1/3", "2/3", 0.3389], ["Ca", "2d", "1/3", "2/3", 0.8253], ["V", "1b", 0, 0, 0.5], ["F", "3e", 0.5, 0, 0], ["F", "6i", 0.1612, 0.8388, 0.6576]], "relaxed_in": "r²SCAN+U (U = 1 eV on V)", "before_relaxation": {"source": "a calculated one from the Alexandria database", "space_group": "P-3m1", "cell": {"a": 6.199, "c": 7.608}, "sites": [["K", "1a", 0, 0, 0], ["K", "2d", "1/3", "2/3", 0.3386], ["Ca", "2d", "1/3", "2/3", 0.8265], ["V", "1b", 0, 0, 0.5], ["F", "3e", 0.5, 0, 0], ["F", "6i", 0.1618, 0.8382, 0.6587]]}}, "notes_on_the_results": {"notes": ["Another state ties with parallel spins, which are shown by convention.", "The lowest orders that were compared lie within 1 meV per magnetic atom of each other, so in this method the crystal would order only below about 10 K, if at all, unless other pairs of spins couple more strongly.", "Through its 6 F, Ca shares corners with 3 Ca (Ca–F–Ca 180°) and 3 V. Through its 6 F, V shares corners with 6 Ca. That count leaves out K.", "The magnetic order is undecided, since the lowest states are too close to rank with confidence.", "The gap depends on the order: in r²SCAN+U and on the same k-points, another state, with opposed spins and no net moment, has a gap that is 0.05 eV wider.", "Occupations of the d shells' natural orbitals, out of 1 for each spin, with U = 1 eV on V: V, majority 0.99 × 3, 0.11 × 2 and minority 0.10 × 2, 0.04 × 3.", "The band gap is indirect, from L to Γ. Both edges of the gap belong to the majority spin. The least direct gap within one spin lies at Γ."]}, "run_times": {"relaxation_and_ground_state": ["The learned potential PET-OMat, first guess at the structure, which DFT may not use (15 atoms): 10 s on 4 vCPUs (AMD EPYC).", "r²SCAN+U single point, 6 runs: from 6 s (15 atoms, 36 k-points, light settings) to 24 s (15 atoms, 144 k-points, spin-polarised) on 4 vCPUs, summing to 90 s.", "r²SCAN+U single point, 3 runs (30 atoms, spin-polarised): from 13 s (24 k-points, light settings) to 57 s (72 k-points) on 16 vCPUs (Intel Xeon), summing to 88 s.", "r²SCAN+U relaxation (15 atoms, 36 k-points, spin-polarised, 5 steps): 11 s on 16 vCPUs (Intel Xeon).", "r²SCAN+U single point with band energies, 2 runs (15 atoms, 144 k-points, spin-polarised): 12 s (bands at 16 k-points) and 16 s (bands at 38 k-points) on 16 vCPUs (Intel Xeon).", "Together these used 41 vCPU-minutes."]}}